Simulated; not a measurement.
{"formula": "Na3Ca2PuO6", "space_group": "C2/m", "property": "refractive index and optical absorption", "method": {"name": "r²SCAN by independent particles, moved to HSE06's gap, without excitons, local fields, phonons or spin–orbit coupling", "program": "dft", "known_error": "We have no test on magnets, and in our tests on 54 other crystals with direct gaps over 1.2 eV, it missed the refractive index measured below the gap by 3% on average."}, "notes": ["Spin–orbit coupling, which is left out, splits a partly filled f shell, and may change the gap and this spectrum markedly.", "The onsets share the error of HSE06's gap. We have no test on such magnets, and in our tests on four magnetic dioxides of actinides HSE06 missed the measured gap by 0.3 eV on average.", "The remaining notes are on the crystal's structure and ground state.", "A partly filled 5f shell has several states in r²SCAN, and a calculation can end in one that is up to 0.1 eV per atom above the lowest, with another gap and another ranking of the magnetic orders.", "r²SCAN puts the filled 5f levels of plutonium too high and the empty ones too low, so the real gap may be much wider than r²SCAN's, as it was by 1.5 to 2 eV in our tests of three dioxides.", "r²SCAN can choose the wrong magnetic order, or give one to a crystal that really has none."], "caution": "Some of these results are doubtful; see the notes after them.", "structure": {"cell": {"a": 5.885, "b": 10.193, "c": 5.815, "beta": 109.89}, "sites": [["Na", "2a", 0, 0, 0], ["Na", "4g", 0, 0.3323, 0], ["Ca", "4h", 0, 0.1669, 0.5], ["Pu", "2d", 0, 0.5, 0.5], ["O", "4i", 0.2652, 0, 0.7122], ["O", "8j", 0.2265, 0.346, 0.718]], "relaxed_in": "r²SCAN", "starting_structure": "a calculated one from the Alexandria database"}, "values": {"refractive_index_at_long_wavelengths": 1.82, "electronic_permittivity": 3.32, "refractive_index_at_589_nm": 1.86, "refractive_index_at_589_nm_by_polarisation": {"perpendicular to the ab plane": 1.81, "along b": 1.88, "at 3° from a": 1.89}, "birefringence_at_long_wavelengths": 0.076, "birefringence_at_589_nm": 0.083, "abbe_number": 33, "onset_of_direct_absorption_at_1_per_μm_eV": 3.64, "onset_above_band_gap_eV": 0.49, "onset_of_direct_absorption_at_10_per_μm_eV": 5.37, "direct_absorption_at_589_nm_per_μm": 0, "efficiency_of_an_ideal_solar_cell_0.5_μm_thick_by_direct_absorption_percent": 0.6}, "ground_state": {"method": "r²SCAN", "program": "dft", "energy_above_hull_meV_per_atom": 0, "magnetic_order": "antiferromagnetic"}, "notes_on_the_results": {"notes": ["Every transition is moved up by 1.80 eV, which makes the least direct gap 3.19 eV, as in HSE06. The band gap in HSE06 is 3.15 eV, and without phonons nothing is absorbed between the two.", "The transition across r²SCAN's least direct gap is forbidden or nearly so: its Kane energy 2|p|²/m is under 0.01 eV. No transition at that point up to 3.0 eV higher has a mean Kane energy of 1 eV.", "Direct absorption that is under 1 per μm, but can still matter in a thick piece, begins at the least direct gap of 3.19 eV.", "Some polarisation reaches 1 per μm at 3.23 eV, and each has done so by 3.93 eV. But they don't all reach it at once until 4.75 eV.", "Up to 10 eV, the mean ε₂, smoothed by 0.1 eV, has peaks of 1.2 at 5.5 eV and 4.5 at 7.0 eV.", "Sunlight (AM1.5G) offers 1.2 mA/cm² above the band gap of 3.15 eV, of which a film 500 nm thick on a mirror, with no reflection at its front, absorbs 0.2. With only the radiative loss of a perfect absorber with that gap, a film's efficiency would be 0.6%. That is as uncertain as the absorption near the edge.", "The shift exceeds the gap that it corrects, so the strength of the absorption near the edge is uncertain. Where that absorption is strong, the index is uncertain too, even at long wavelengths. In a magnet one shift for all transitions is crude, and those within an ion's own shell, which colour many such crystals, are missing. With Pu, spin–orbit coupling could lower the edge by anything from almost nothing to about 1.2 eV, and no value from this spectrum is corrected for that. If p, d or f levels of Pu form a band edge, spin–orbit coupling mixes them, which can brighten a weak or forbidden transition, though not one that parity forbids, and can shrink the spread between polarisations. r²SCAN misplaces the f levels of Pu, so the transitions from or to them are unreliable.", "The remaining notes are on the crystal's structure and ground state.", "The ground state's moments on plutonium are the spins alone, without the orbital moments that spin–orbit coupling brings. The real moments on plutonium, and their order, may be quite different, or they may vanish."]}, "run_times": {"this_property": ["HSE06 single point with band energies, 2 runs (24 atoms, 18 k-points, bands at 6 k-points, spin-polarised): 25 to 32 min each on 16 vCPUs (AMD EPYC).", "PBEsol+U single point, 2 runs (24 atoms, 12 k-points, spin-polarised): 15 to 25 s each on 4 vCPUs (AMD EPYC).", "PBEsol+U search for the lowest filling of the orbitals (24 atoms, 12 k-points, spin-polarised, light settings): 59 s on 4 vCPUs (AMD EPYC).", "HSE06 single point with band energies, with its SCF unconverged (24 atoms, 18 k-points, bands at 6 k-points, spin-polarised): 1.7 min on 16 vCPUs (AMD EPYC).", "r²SCAN single point with independent-particle optics, with its SCF unconverged, 2 runs (24 atoms, 140 k-points, spin-polarised): 4.9 min (1 k-point for the optics, 75 empty bands) and 6.3 min (115 empty bands) on 16 vCPUs.", "r²SCAN single point with independent-particle optics, 2 runs (24 atoms, 140 k-points, spin-polarised): 6.8 min (1 k-point for the optics, 75 empty bands) and 25 min (115 empty bands, k·p interpolation between the k-points) on 32 vCPUs (AMD EPYC).", "Together these used 36 vCPU-hours."]}}